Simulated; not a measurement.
{"formula": "YCo4Sn2Ge4", "space_group": "I-42m", "property": "Bader charges", "method": {"name": "r²SCAN, with Bader's analysis of the density", "program": "our DFT code", "known_error": "In our tests on over 100 crystals, our DFT code's and VASP's mean charges of an element differed by 0.01 e in the median, and by about 0.3 e at most, in perchlorates, where our DFT code's match a calculation with all the electrons."}, "notes": ["A Bader charge is not an oxidation state: in a salt it's usually smaller, and in an alloy it also counts how the atoms share the space.", "Our own script averages the atoms' charges, and gives any maximum of the density on a bond between two like atoms of a non-metal or metalloid to those atoms.", "Electrons between the atoms, as in an electride, count as an atom's unless the density has a maximum there.", "The values leave out spin–orbit coupling.", "The remaining notes are on the crystal's structure and ground state.", "r²SCAN puts the magnetic metals Cr, Fe and Co too low in energy beside many of their compounds, so one that has been made can seem unstable, most of all where that element is among its competing phases. r²SCAN puts grey tin, the reference for Sn, about 0.1 eV per atom too far below white tin, the metal (against the real difference in Mehl et al., arXiv:2010.07168). So a metal's formation energy can be about 0.1 eV too high for each Sn atom, as our fit to measured intermetallics also finds, with a wide scatter. That changes its energy above the hull only where elemental Sn is a competing phase."], "structure": {"cell": {"a": 6.539, "c": 8.357}, "sites": [["Y", "2a", 0, 0, 0], ["Co", "8i", 0.1654, 0.1654, 0.4059], ["Sn", "4c", 0, 0.5, 0], ["Ge", "8i", 0.1771, 0.1771, 0.6962]], "relaxed_in": "r²SCAN", "starting_structure": "a calculated one from the Open Quantum Materials Database"}, "values": {"mean_charges_e": {"Y": 1.71, "Co": -0.36, "Sn": 0.24, "Ge": -0.19}, "mean_basin_volumes_Å3": {"Y": 15.4, "Co": 13.0, "Sn": 20.2, "Ge": 17.7}}, "ground_state": {"method": "r²SCAN", "program": "our DFT code", "energy_above_hull_meV_per_atom": 65, "magnetic_order": "none"}, "run_times": {"this_property": ["Our DFT code, r²SCAN single point with Bader charges (11 atoms, 8×8×8 k-mesh): 50 s on 4 vCPUs (AMD EPYC)."]}}